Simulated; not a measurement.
{"material": "amorphous Tm₂O₃ on monolayer MoSe₂", "family": "amorphous insulators on monolayer channels", "design": {"channel": "MoSe2", "host": "Tm", "guest": null, "share": 0.4, "nitrogen": 0}, "what": "one periodic stack of amorphous Tm₂O₃ and monolayer MoSe₂, with two interfaces", "formula": "Mo12Tm46H8O73Se24", "method": "A stack is periodic, with one perfect trigonal prismatic sheet of 12 formula units between the two faces of a film of the insulator. The film was melted and quenched alone by the learned potential PET-MAD, with every mass set to 25 u, and four hydrogens on each face, which extra anions balance (two H₂O in an oxide). Restraints kept it within 21 Å, the anions apart, and each hydrogen on an anion near its face. That potential, with D3's dispersion, laid the sheet on the film and set the stack's height. Then r²SCAN+rVV10 relaxed its atoms for up to about eight steps at Γ, and r²SCAN at one other k-point lined up the sheet and the film's middle by the potentials at their atoms. The insulator's edges are medians over 6 cells of the glass alone, which PET-MAD quenched and r²SCAN relaxed. They are from PBE0 with 1/ε∞ of exact exchange, in one snapshot of PET-MAD's zero-point and 300 K vibrations. The sheet is cut from the 2H crystal, as r²SCAN+rVV10 relaxes that. Its edges are the free sheet's in HSE06, each moved as spin–orbit coupling moves r²SCAN's. The code is our DFT code, but for the crystal, the spin–orbit shifts and the glass's ε∞, which are VASP's.", "check_against_measurements": {"summary": "This method failed its check, against 20 barriers for holes by photoemission on MoS₂ and WS₂ of one or more layers. A change of insulator was 1.31 eV off (root mean square), where 0.5 was allowed and predicting no change gives 1.28. The values were 1.0 eV off, and the worst, one each of TiO₂ and ZnO, 2.5 eV. Three changes of channel on silica were 0.95 eV off, against 0.57. Six conduction edges by internal photoemission were from 0.4 eV too low to 1.4 eV too high. These figures are from before hydrogen was tethered to the anions in the melt. The channel's gap, which the barrier for electrons subtracts, is unchecked, as are the density, the permittivity and the bonds.", "properties": {}}, "known_limit": "Where our DFT code holds a lanthanide's 4f shell in the core, it uses pslibrary's PAW files with an added f projector. That projector was set by agreement with VASP, so a repeat in VASP isn't wholly independent.", "caveats": ["The barriers rest on the dipoles of the film's faces, which the potential and the assumed amount of hydrogen set, and the standard errors leave that out. The potential feels no long-range field, and nothing keeps a film unpolarised. So a stack's barriers are for the film's middle, between faces whose own can differ by 2 eV. An insulator that is grown on a sheet may meet it quite differently, and its screening of the sheet's gap isn't included.", "A stack has a gap if r²SCAN gives it over 0.3 eV at its one k-point. The others are averaged in, and the mean is unsound if they are the majority.", "The learned potential treated Tm as Lu. DFT has Tm with its 4f shell in the core, so the edges leave out any 4f levels.", "By our own rule, a cell is partly crystallised if its cations' strongest Bragg peak is over half a perfect crystal's. Glassy ones have 0.15 to 0.4 of it, and some lie between.", "The hybrid's gaps of these glasses can miss those of real films by about 2 eV either way. Silica's is 9.9 eV against a measured 8.9 (Afanas'ev and Stesmans, 2000).", "The quick quench leaves defects in some films, such as molecules of water, or silicon with under four anions."], "this_stack": {"electron_barrier_ev": 2.442, "hole_barrier_ev": 1.416, "r2scan_gap_at_one_k_point_ev": 1.866}, "mean_of_all_stacks": {"electron_barrier_ev": 2.892, "hole_barrier_ev": 0.966, "percent_with_a_gap": 100.0}, "partly_crystallised": false, "strongest_bragg_peak_of_the_cations": 0.4, "closest_pair_across_without_hydrogen": {"atoms": "Se–O", "angstrom": 2.93}, "hydrogens_on_no_anion": 0, "oxygens_with_two_or_more_hydrogens": 0, "quench_ps": 15.3, "structure_from_learned_potential": {"lattice_angstrom": [[11.46, 0.0, 0.0], [-5.73, 9.924, 0.0], [0.0, 0.0, 23.577]], "sites_fractional": [["Mo", 0.1772, 0.6914, 0.0664], ["Se", 0.8408, 0.3601, 0.9983], ["Se", 0.8399, 0.3572, 0.1381], ["Mo", 0.3441, 0.0253, 0.0662], ["Se", 0.0074, 0.6895, 0.997], ["Se", 0.0108, 0.6909, 0.1364], ["Mo", 0.1769, 0.1931, 0.0675], ["Se", 0.8421, 0.8581, 0.9972], ["Se", 0.8444, 0.8584, 0.1368], ["Mo", 0.3426, 0.5251, 0.0672], ["Se", 0.0082, 0.1935, 0.0001], ["Se", 0.0084, 0.1944, 0.1369], ["Mo", 0.5104, 0.8581, 0.0667], ["Se", 0.1759, 0.5247, 0.996], ["Se", 0.1771, 0.5267, 0.1375], ["Mo", 0.5083, 0.3579, 0.0677], ["Se", 0.176, 0.0254, 0.9965], ["Se", 0.1774, 0.0248, 0.1356], ["Mo", 0.6754, 0.6906, 0.0677], ["Se", 0.3423, 0.3585, 0.9972], ["Se", 0.342, 0.3587, 0.1378], ["Mo", 0.8418, 0.0247, 0.0679], ["Se", 0.51, 0.6911, 0.997], ["Se", 0.5092, 0.6918, 0.1374], ["Mo", 0.6749, 0.1914, 0.0676], ["Se", 0.3437, 0.8582, 0.9961], ["Se", 0.3443, 0.8585, 0.136], ["Mo", 0.8399, 0.524, 0.0683], ["Se", 0.51, 0.1925, 0.9966], ["Se", 0.5077, 0.1904, 0.1379], ["Mo", 0.0098, 0.8579, 0.0665], ["Se", 0.6749, 0.5246, 0.9969], ["Se", 0.6734, 0.5242, 0.1385], ["Mo", 0.0088, 0.3618, 0.0679], ["Se", 0.6773, 0.0256, 0.9969], ["Se", 0.6751, 0.0241, 0.1377], ["Tm", 0.1447, 0.501, 0.5196], ["O", 0.9761, 0.2615, 0.6639], ["O", 0.9448, 0.9493, 0.3413], ["Tm", 0.4074, 0.1506, 0.479], ["Tm", 0.8257, 0.3584, 0.4534], ["Tm", 0.896, 0.4014, 0.8177], ["Tm", 0.1363, 0.0064, 0.3833], ["O", 0.0024, 0.4452, 0.2629], ["Tm", 0.4941, 0.4432, 0.8122], ["Tm", 0.8946, 0.1287, 0.8283], ["O", 0.7504, 0.1896, 0.8128], ["Tm", 0.3716, 0.9145, 0.7167], ["O", 0.1266, 0.653, 0.459], ["O", 0.99, 0.8683, 0.4503], ["Tm", 0.505, 0.6555, 0.5392], ["O", 0.6825, 0.2397, 0.3909], ["Tm", 0.8842, 0.879, 0.75], ["O", 0.6456, 0.3706, 0.2908], ["Tm", 0.473, 0.0603, 0.5921], ["O", 0.7614, 0.5033, 0.8193], ["O", 0.7442, 0.7705, 0.2619], ["O", 0.4234, 0.8711, 0.6318], ["Tm", 0.7316, 0.5029, 0.7206], ["O", 0.8002, 0.4887, 0.6288], ["Tm", 0.2348, 0.5679, 0.7995], ["O", 0.2622, 0.0073, 0.7556], ["O", 0.9196, 0.7059, 0.716], ["Tm", 0.0152, 0.1362, 0.6176], ["O", 0.8462, 0.9434, 0.662], ["Tm", 0.1294, 0.3062, 0.7248], ["O", 0.4877, 0.2428, 0.5577], ["O", 0.0704, 0.5383, 0.5985], ["Tm", 0.3036, 0.3442, 0.372], ["O", 0.8386, 0.2753, 0.5329], ["O", 0.2079, 0.1947, 0.6456], ["O", 0.5293, 0.0392, 0.5017], ["Tm", 0.8111, 0.3427, 0.3104], ["O", 0.6499, 0.8672, 0.5653], ["O", 0.295, 0.9798, 0.4214], ["Tm", 0.1319, 0.5, 0.3812], ["O", 0.8204, 0.1627, 0.3166], ["O", 0.1238, 0.3061, 0.551], ["O", 0.5107, 0.7355, 0.6938], ["O", 0.9426, 0.0182, 0.5417], ["O", 0.7566, 0.9132, 0.8013], ["O", 0.085, 0.7992, 0.3488], ["O", 0.6191, 0.5971, 0.7474], ["Tm", 0.6489, 0.0321, 0.3709], ["Tm", 0.0982, 0.7683, 0.7717], ["Tm", 0.0001, 0.1587, 0.3175], ["O", 0.2256, 0.1586, 0.5011], ["O", 0.0191, 0.3642, 0.45], ["Tm", 0.4673, 0.6847, 0.3813], ["Tm", 0.9609, 0.6744, 0.4184], ["Tm", 0.3746, 0.2141, 0.7028], ["Tm", 0.0229, 0.1854, 0.477], ["O", 0.3556, 0.5202, 0.6041], ["O", 0.3341, 0.3518, 0.7506], ["O", 0.8887, 0.6424, 0.267], ["Tm", 0.5447, 0.7887, 0.7824], ["Tm", 0.8114, 0.8271, 0.5893], ["O", 0.3442, 0.7809, 0.786], ["O", 0.9304, 0.4909, 0.3729], ["O", 0.0449, 0.072, 0.2448], ["Tm", 0.1657, 0.0766, 0.8185], ["Tm", 0.6327, 0.9262, 0.6557], ["O", 0.249, 0.6715, 0.3261], ["O", 0.2502, 0.5233, 0.7113], ["O", 0.5018, 0.5206, 0.3491], ["O", 0.1864, 0.8693, 0.2538], ["O", 0.4885, 0.4643, 0.5149], ["O", 0.7663, 0.5008, 0.481], ["O", 0.1532, 0.3654, 0.3231], ["O", 0.283, 0.9555, 0.5411], ["O", 0.8221, 0.3707, 0.7217], ["O", 0.0155, 0.871, 0.8131], ["O", 0.4665, 0.3038, 0.4159], ["Tm", 0.9987, 0.6677, 0.6369], ["Tm", 0.7119, 0.0564, 0.5244], ["Tm", 0.1006, 0.951, 0.5254], ["O", 0.8003, 0.0451, 0.4435], ["O", 0.0673, 0.6008, 0.8171], ["O", 0.493, 0.3864, 0.6454], ["Tm", 0.4526, 0.5312, 0.6868], ["Tm", 0.644, 0.1905, 0.7431], ["O", 0.3549, 0.2507, 0.8586], ["Tm", 0.4944, 0.2157, 0.3386], ["Tm", 0.9615, 0.8575, 0.2666], ["O", 0.2887, 0.164, 0.33], ["O", 0.4275, 0.5913, 0.8249], ["Tm", 0.6034, 0.5133, 0.4364], ["Tm", 0.6384, 0.4526, 0.5729], ["O", 0.03, 0.0985, 0.762], ["Tm", 0.7945, 0.8544, 0.4092], ["O", 0.1032, 0.1736, 0.3997], ["O", 0.2992, 0.5092, 0.4258], ["O", 0.5819, 0.9803, 0.735], ["O", 0.056, 0.3521, 0.7956], ["Tm", 0.3145, 0.8767, 0.3457], ["Tm", 0.6881, 0.5759, 0.2988], ["Tm", 0.8622, 0.334, 0.6239], ["O", 0.4736, 0.1132, 0.6773], ["O", 0.7747, 0.6541, 0.3813], ["O", 0.6494, 0.6371, 0.5964], ["Tm", 0.3277, 0.8359, 0.4829], ["O", 0.9815, 0.8012, 0.5842], ["O", 0.0412, 0.1064, 0.8798], ["O", 0.1775, 0.7456, 0.6872], ["O", 0.6533, 0.8504, 0.3495], ["O", 0.923, 0.2937, 0.8919], ["O", 0.3317, 0.6864, 0.5359], ["O", 0.6872, 0.1189, 0.6149], ["O", 0.5561, 0.3173, 0.757], ["Tm", 0.0742, 0.6562, 0.2771], ["Tm", 0.2812, 0.6537, 0.6373], ["Tm", 0.3239, 0.3234, 0.5711], ["O", 0.6015, 0.7035, 0.4524], ["O", 0.441, 0.8495, 0.4074], ["O", 0.4962, 0.0379, 0.3182], ["H", 0.239, 0.908, 0.22], ["H", 0.1232, 0.1246, 0.2219], ["H", 0.709, 0.8162, 0.2861], ["H", 0.0694, 0.4175, 0.27], ["H", 0.8175, 0.593, 0.8342], ["H", 0.073, 0.1527, 0.9152], ["H", 0.3725, 0.2421, 0.8978], ["H", 0.0114, 0.3411, 0.9084]]}, "structure_after_r2scan": {"lattice_angstrom": [[11.46, 0.0, 0.0], [-5.73, 9.924, 0.0], [0.0, 0.0, 23.577]], "sites_fractional": [["Mo", 0.2072, 0.7538, 0.0637], ["Se", 0.8739, 0.4205, 0.9937], ["Se", 0.8708, 0.4195, 0.1352], ["Mo", 0.3746, 0.0859, 0.0634], ["Se", 0.0392, 0.7531, 0.9935], ["Se", 0.0374, 0.751, 0.1335], ["Mo", 0.2088, 0.2537, 0.066], ["Se", 0.8729, 0.9195, 0.9937], ["Se", 0.8727, 0.9191, 0.1348], ["Mo", 0.3743, 0.5868, 0.0651], ["Se", 0.0427, 0.2548, 0.997], ["Se", 0.04, 0.2531, 0.1362], ["Mo", 0.5416, 0.9196, 0.0639], ["Se", 0.2065, 0.5855, 0.9943], ["Se", 0.2066, 0.5881, 0.1354], ["Mo", 0.5401, 0.4196, 0.0644], ["Se", 0.2066, 0.0867, 0.9943], ["Se", 0.2096, 0.0854, 0.1345], ["Mo", 0.7068, 0.7527, 0.0644], ["Se", 0.373, 0.4198, 0.9944], ["Se", 0.3755, 0.4207, 0.136], ["Mo", 0.8736, 0.0861, 0.0648], ["Se", 0.54, 0.7518, 0.9936], ["Se", 0.5418, 0.754, 0.1353], ["Mo", 0.7075, 0.2529, 0.0638], ["Se", 0.3745, 0.919, 0.9928], ["Se", 0.3757, 0.9203, 0.1335], ["Mo", 0.8712, 0.585, 0.064], ["Se", 0.5413, 0.2538, 0.9933], ["Se", 0.5401, 0.2519, 0.1343], ["Mo", 0.0397, 0.9204, 0.0643], ["Se", 0.7057, 0.5859, 0.9933], ["Se", 0.706, 0.5856, 0.1352], ["Mo", 0.039, 0.4204, 0.0655], ["Se", 0.7085, 0.0863, 0.9933], ["Se", 0.7069, 0.0865, 0.135], ["Tm", 0.1291, 0.4857, 0.5202], ["O", 0.9649, 0.2437, 0.6647], ["O", 0.9476, 0.9452, 0.3468], ["Tm", 0.4088, 0.1409, 0.4788], ["Tm", 0.8086, 0.331, 0.4533], ["Tm", 0.8743, 0.3842, 0.8193], ["Tm", 0.1426, 0.014, 0.3933], ["O", 0.9908, 0.4146, 0.2601], ["Tm", 0.4819, 0.4172, 0.8163], ["Tm", 0.8791, 0.1105, 0.8314], ["O", 0.7343, 0.1695, 0.8162], ["Tm", 0.3573, 0.8901, 0.7206], ["O", 0.1268, 0.6448, 0.453], ["O", 0.9832, 0.8475, 0.4527], ["Tm", 0.4948, 0.6358, 0.5402], ["O", 0.6627, 0.2166, 0.3898], ["Tm", 0.8675, 0.8574, 0.7529], ["O", 0.6381, 0.3587, 0.2906], ["Tm", 0.4583, 0.0368, 0.5933], ["O", 0.7334, 0.4779, 0.8242], ["O", 0.768, 0.7641, 0.2603], ["O", 0.4071, 0.8486, 0.6341], ["Tm", 0.7038, 0.4759, 0.7182], ["O", 0.7904, 0.4694, 0.6289], ["Tm", 0.2179, 0.5472, 0.803], ["O", 0.2472, 0.9863, 0.7569], ["O", 0.9012, 0.6821, 0.7202], ["Tm", 0.0027, 0.117, 0.6189], ["O", 0.83, 0.9239, 0.6646], ["Tm", 0.112, 0.2849, 0.7284], ["O", 0.4541, 0.2169, 0.5647], ["O", 0.0589, 0.5211, 0.5999], ["Tm", 0.2992, 0.3377, 0.3648], ["O", 0.8424, 0.2529, 0.5338], ["O", 0.2002, 0.1827, 0.6455], ["O", 0.5269, 0.0297, 0.5021], ["Tm", 0.8035, 0.3302, 0.3105], ["O", 0.636, 0.8463, 0.5679], ["O", 0.3086, 0.98, 0.4174], ["Tm", 0.1205, 0.4857, 0.378], ["O", 0.8132, 0.1495, 0.317], ["O", 0.1147, 0.2899, 0.5498], ["O", 0.4945, 0.7124, 0.6952], ["O", 0.9273, 0.0007, 0.5417], ["O", 0.743, 0.8921, 0.8064], ["O", 0.0913, 0.8213, 0.35], ["O", 0.6015, 0.5784, 0.7525], ["Tm", 0.6383, 0.014, 0.3681], ["Tm", 0.0806, 0.7477, 0.7759], ["Tm", 0.9922, 0.1427, 0.3153], ["O", 0.2108, 0.1326, 0.4938], ["O", 0.0134, 0.3552, 0.4497], ["Tm", 0.4734, 0.6723, 0.3817], ["Tm", 0.9698, 0.6696, 0.408], ["Tm", 0.3643, 0.1935, 0.7032], ["Tm", 0.0103, 0.1732, 0.4759], ["O", 0.3485, 0.4992, 0.6063], ["O", 0.3108, 0.3159, 0.7568], ["O", 0.9054, 0.6248, 0.2737], ["Tm", 0.5315, 0.7619, 0.7853], ["Tm", 0.8016, 0.8094, 0.5909], ["O", 0.3332, 0.7589, 0.7907], ["O", 0.9111, 0.4635, 0.3784], ["O", 0.0513, 0.057, 0.243], ["Tm", 0.1568, 0.0657, 0.8178], ["Tm", 0.6195, 0.9055, 0.6582], ["O", 0.2107, 0.6523, 0.3179], ["O", 0.2367, 0.5008, 0.7147], ["O", 0.5039, 0.5103, 0.3455], ["O", 0.1912, 0.8544, 0.2493], ["O", 0.4732, 0.4423, 0.5144], ["O", 0.7256, 0.4467, 0.4878], ["O", 0.1453, 0.3533, 0.3164], ["O", 0.2754, 0.9349, 0.5376], ["O", 0.8052, 0.352, 0.7244], ["O", 0.0051, 0.8599, 0.816], ["O", 0.4483, 0.2875, 0.4132], ["Tm", 0.9854, 0.6491, 0.6415], ["Tm", 0.7061, 0.0365, 0.5264], ["Tm", 0.0921, 0.932, 0.5278], ["O", 0.7912, 0.0314, 0.4429], ["O", 0.0504, 0.5809, 0.8225], ["O", 0.5091, 0.3812, 0.6576], ["Tm", 0.433, 0.5069, 0.6918], ["Tm", 0.6301, 0.1671, 0.7447], ["O", 0.3453, 0.2245, 0.8647], ["Tm", 0.483, 0.1968, 0.3371], ["Tm", 0.9858, 0.8501, 0.2774], ["O", 0.2746, 0.1476, 0.3255], ["O", 0.4073, 0.5622, 0.8274], ["Tm", 0.5936, 0.4914, 0.4374], ["Tm", 0.6231, 0.4275, 0.5747], ["O", 0.0095, 0.0775, 0.7638], ["Tm", 0.7938, 0.8428, 0.412], ["O", 0.0993, 0.1778, 0.3979], ["O", 0.295, 0.4982, 0.4167], ["O", 0.5691, 0.955, 0.7383], ["O", 0.0342, 0.3303, 0.7985], ["Tm", 0.3008, 0.8621, 0.3399], ["Tm", 0.6937, 0.5671, 0.3001], ["Tm", 0.8515, 0.315, 0.624], ["O", 0.4605, 0.0883, 0.6796], ["O", 0.7718, 0.638, 0.384], ["O", 0.6436, 0.6168, 0.5924], ["Tm", 0.325, 0.8206, 0.4789], ["O", 0.9809, 0.7978, 0.5931], ["O", 0.0388, 0.1045, 0.8823], ["O", 0.1622, 0.7183, 0.6927], ["O", 0.6577, 0.8372, 0.3493], ["O", 0.9046, 0.2797, 0.8961], ["O", 0.3205, 0.6668, 0.5346], ["O", 0.6746, 0.0997, 0.6159], ["O", 0.5388, 0.2907, 0.7615], ["Tm", 0.0808, 0.6275, 0.2506], ["Tm", 0.269, 0.6323, 0.6395], ["Tm", 0.3063, 0.3029, 0.5681], ["O", 0.5971, 0.6875, 0.4536], ["O", 0.4306, 0.8296, 0.4005], ["O", 0.4882, 0.0219, 0.3125], ["H", 0.2534, 0.918, 0.2223], ["H", 0.1489, 0.1077, 0.2457], ["H", 0.7291, 0.8094, 0.2823], ["H", 0.0589, 0.389, 0.2728], ["H", 0.7867, 0.5687, 0.8386], ["H", 0.0953, 0.1756, 0.908], ["H", 0.3857, 0.1971, 0.8936], ["H", 0.9987, 0.3299, 0.9061]]}, "definitions": "The barrier for holes is the channel's valence edge less the insulator's, and that for electrons is the insulator's conduction edge less the channel's. By our own rule, the glass's valence edge passes over one filled level for every 20 anions, which in oxides usually puts it 0.2 to 0.7 eV under the highest, and with nitrogen can put it further. Its conduction edge passes over up to as many empty levels that are spread over fewer than ten atoms.", "run_times": ["r²SCAN and HSE06 on the channel in our DFT code, 2 runs (3 to 12 atoms): 10 to 58 s each on 16 vCPUs (AMD EPYC).", "melt, quench and vibrations of the glass with PET-MAD, 6 runs (100 atoms): 1,040 to 2,305 s each on 4 vCPUs (AMD EPYC, Intel Xeon).", "r²SCAN relaxation of the glass in our DFT code, 6 runs (100 atoms): 101 to 878 s each on 16 vCPUs (AMD EPYC, Intel Xeon).", "levels of the glass in our DFT code, once with HSE06 and twice with dielectric-dependent PBE0, 6 runs (100 atoms): 205 to 472 s each on 16 vCPUs (AMD EPYC, Intel Xeon).", "melt and quench of the film with PET-MAD, 16 runs (127 atoms): 1,389 to 2,762 s each on 4 vCPUs (AMD EPYC).", "relaxation of the sheet on the film with PET-MAD and D3, 16 runs (163 atoms): 242 to 741 s each on 4 vCPUs (AMD EPYC, Intel Xeon).", "r²SCAN+rVV10 relaxation of the stack in our DFT code, 16 runs (163 atoms): 78 to 341 s each on 16 vCPUs (AMD EPYC, Intel Xeon)."]}